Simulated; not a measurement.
{"material": "amorphous Al₅₈Mg₂₁Ti₂₁ oxide", "nominal_atomic_percent": {"Al": 23.2, "Mg": 8.4, "O": 60.0, "Ti": 8.4}, "how_its_cells_were_made": "The learned potential PET-MAD-S 1.6 cooled 6 melts of about 102 atoms (starting temperature 3200 to 3600 K) at 71 to 79 K/ps, with its pressure corrected to DFT's, to 45% of their starting temperature, and then to 300 K in a few ps. VASP, in r²SCAN+rVV10 without spin, then relaxed each glass's atoms and volume at 0 K. Springs kept the hot anions from pairing. So fast a quench leaves more disorder than a real glass has, and the composition may really crystallise or unmix.", "cell": "Number 1 of 6. One cell's values scatter about the glass's.", "atoms_in_the_cell": {"Al": 24, "Mg": 9, "O": 61, "Ti": 8}, "structure": {"method": "A learned potential's quench, last relaxed in r²SCAN+rVV10 by our DFT code.", "cubic_cell_side_angstrom": 10.651, "positions_angstrom": {"Al": [[6.73, 0.09, 1.51], [6.17, 3.52, 7.63], [6.79, 3.8, 4.41], [3.51, 5.84, 4.29], [0.75, 8.84, 9.92], [9.44, 6.46, 8.93], [8.68, 4.73, 6.57], [5.79, 7.25, 8.83], [9.78, 3.61, 3.9], [6.18, 0.33, 7.73], [7.71, 6.63, 0.67], [1.7, 6.16, 8.55], [1.83, 8.55, 6.7], [1.83, 9.62, 1.54], [7.07, 7.05, 3.42], [9.32, 8.99, 2.03], [0.18, 3.62, 8.14], [1.58, 4.64, 2.5], [5.46, 5.44, 1.96], [2.01, 3.0, 10.64], [8.76, 1.06, 3.55], [1.25, 1.7, 2.82], [5.15, 1.77, 10.04], [3.8, 3.24, 4.05]], "Mg": [[3.29, 7.16, 0.21], [10.25, 4.68, 0.62], [2.77, 10.58, 4.69], [3.55, 9.63, 8.94], [1.11, 5.31, 5.61], [8.7, 1.59, 6.97], [5.86, 0.72, 4.52], [7.84, 7.83, 6.45], [7.34, 3.3, 0.31]], "O": [[1.98, 0.12, 2.85], [5.77, 10.36, 6.18], [0.2, 8.92, 1.12], [6.85, 1.89, 7.39], [1.28, 9.57, 5.39], [10.54, 1.97, 3.89], [2.32, 3.09, 3.01], [8.35, 7.45, 2.2], [6.72, 5.34, 3.59], [4.37, 7.95, 9.5], [8.09, 9.71, 0.83], [9.82, 8.19, 9.18], [7.02, 4.23, 6.16], [9.23, 1.19, 1.75], [6.9, 5.08, 1.0], [8.55, 6.23, 7.45], [10.04, 0.07, 9.73], [6.04, 3.25, 9.46], [7.23, 7.67, 9.89], [1.07, 1.89, 1.06], [2.96, 8.27, 1.88], [4.19, 4.81, 3.0], [1.58, 6.81, 6.9], [4.23, 7.39, 4.53], [4.98, 0.38, 9.0], [9.53, 8.67, 6.21], [2.51, 1.2, 7.66], [5.47, 2.68, 4.16], [1.35, 9.39, 8.21], [4.39, 5.52, 0.46], [3.55, 8.94, 6.8], [5.73, 7.22, 2.2], [8.62, 0.66, 5.31], [1.81, 5.84, 3.78], [1.61, 4.55, 0.72], [3.71, 2.73, 10.41], [2.84, 4.93, 8.89], [9.64, 9.88, 3.49], [2.12, 9.98, 10.48], [3.2, 1.81, 5.11], [3.36, 4.42, 5.37], [9.22, 3.15, 10.54], [10.5, 0.75, 7.0], [0.14, 5.29, 8.72], [9.15, 6.03, 10.58], [4.5, 9.87, 4.12], [5.26, 9.79, 1.51], [7.15, 0.4, 3.14], [6.87, 8.06, 4.78], [9.22, 3.38, 7.56], [6.06, 7.91, 7.24], [1.61, 7.28, 9.87], [8.18, 2.92, 3.8], [1.31, 3.68, 6.81], [0.85, 2.46, 9.31], [7.62, 10.11, 8.34], [10.46, 4.42, 2.54], [4.44, 3.25, 7.53], [9.83, 4.77, 5.24], [6.39, 1.55, 0.62], [5.69, 5.48, 8.53]], "Ti": [[8.45, 9.34, 9.67], [4.56, 8.68, 2.69], [10.05, 10.04, 5.36], [5.1, 8.62, 5.8], [2.95, 2.78, 6.67], [10.03, 1.58, 0.27], [0.96, 0.59, 8.32], [4.45, 4.55, 9.56]]}}, "density": {"method": "The volume that VASP's r²SCAN+rVV10 gave after the learned potential's quench.", "known_error": "It was 4% from the measured density (root mean square) in 45 oxide glasses and dense films.", "g_per_cm3": 3.06}, "thermal_conductivity": {"method": "Calculated by the harmonic theory of Allen and Feldman, in r²SCAN+rVV10 without spin, by our plane-wave PAW DFT code. That relaxed the cell's atoms again at its volume, to 0.003 eV/Å, and found its force constants by perturbation theory, at 500 eV and Γ. They were interpolated to 4×4×4 wavevectors, with the long-ranged forces of the Born charges. A mode's diffusivity sums its couplings to the others by the heat flux, and we gave that sum's delta function a Gaussian's standard deviation of 1.4 meV, which is four spacings of the lower half of the modes. The modes have Bose–Einstein statistics, and the structure is frozen at every temperature. Anharmonicity, the long free paths of sound waves, any electrons' heat and a film's interfaces are left out.", "known_error": "It usually reads low, and it failed its check on films. For about 55 bulk oxide glasses at room temperature, it gave a median 0.8 of the measured value, and 0.65 to 1.1 for eight in ten. About a quarter of those were measured as diffusivities, which we multiplied by our own heat capacities. For 19 oxide and nitride films the median was 0.8 too, but that range was 0.5 to 1.6, and it predicted the changes between one laboratory's films no better than assuming none. In–Zn and In–Ga–Zn oxides read 0.45 to 0.75, and no oxide of Hf or Zr could be checked. Other temperatures are nearly unchecked, and the cold values can be much lower still, as Si₃N₄'s was at 100 K.", "at_300_k_w_per_m_k": 1.3, "along_x_y_and_z_at_300_k_w_per_m_k": [1.38, 1.26, 1.27], "by_temperature_w_per_m_k": {"100 K": 0.567, "150 K": 0.851, "200 K": 1.05, "250 K": 1.2, "300 K": 1.3, "400 K": 1.44, "500 K": 1.51, "600 K": 1.56}}, "dielectric_response": {"method": "Perturbation theory in r²SCAN+rVV10 by our DFT code, on a shifted 2×2×2 mesh, with the ions' part from the harmonic modes at Γ. One soft mode can dominate that part in a cell.", "known_error": "These weren't themselves checked against measurements. In 356 oxide cells both constants were a median 2% above those of a method in VASP, whose static constant erred by about 25% against measured oxides. That one was 1.6 to 1.8 times too high for five of nine films with much La or Zr, and only 0.4 to 0.6 of the four highest measured constants, those of Nb₂O₅, SrTa₂O₆, LaLuO₃ and a bismuth borate.", "electronic_dielectric_constant": 3.09, "static_dielectric_constant": 10.5, "mean_born_charges_e": {"Al": 2.78, "Mg": 2.07, "O": -1.92, "Ti": 4.0}}, "run_times": ["r²SCAN+rVV10 relaxation, perturbation theory with a field and Allen–Feldman sums in our DFT code (102 atoms): 514 s on 16 vCPUs (AMD EPYC)."]}